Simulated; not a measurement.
{"formula": "Zr6Sb2As", "space_group": "Amm2", "property": "relaxed structure and formation energy", "method": {"name": "r²SCAN", "program": "dft", "known_error": "On compounds other than oxides and halides in our tests, it missed measured formation enthalpies by 0.06 eV per atom and volumes by 1.6% on average. Its competing phases and elements may have used any of our builds. Put on one zero, their energies agreed within 0.13 meV per atom in nine of ten, but about one magnetic run in fifty ended in another state."}, "notes": ["A learned potential took the relaxation's first steps, and DFT finished it. No distortion of lower symmetry was looked for, except any that an order of spins or orbitals brings, so the crystal may be unstable against one.", "The values with spin–orbit coupling rest on a further run, with no atom moved. All the others leave it out.", "The hull is built from a list of measured and predicted phases of these elements, in the same method. Most of those were relaxed by a learned potential and then loosely by DFT, which in a few left the potential's cell as it was.", "In our tests the cohesive energies of 22 transition metals missed by 0.4 eV per atom on average, and a compound carries its elements' errors in proportion.", "The states at the Fermi level are averaged over about 0.1 eV.", "A label such as Zr1 counts that element's sites, in the structure's order."], "structure": {"cell": {"a": 3.902, "b": 13.162, "c": 7.622}, "sites": [["Zr", "2a", 0, 0, 0], ["Zr", "2b", 0.5, 0, 0.3474], ["Zr", "4d", 0, 0.1208, 0.6223], ["Zr", "4e", 0.5, 0.1972, 0.9449], ["Sb", "4d", 0, 0.1691, 0.2472], ["As", "2b", 0.5, 0, 0.7564]], "relaxed_in": "r²SCAN", "before_relaxation": {"source": "a calculated one from the Alexandria database", "space_group": "Amm2", "cell": {"a": 3.908, "b": 13.18, "c": 7.652}, "sites": [["Zr", "2a", 0, 0, 0], ["Zr", "2b", 0.5, 0, 0.3446], ["Zr", "4d", 0, 0.1202, 0.6192], ["Zr", "4e", 0.5, 0.1969, 0.9437], ["Sb", "4d", 0, 0.1698, 0.2455], ["As", "2b", 0.5, 0, 0.7565]]}}, "values": {"formation_energy_eV_per_atom": -0.842, "energy_above_hull_meV_per_atom": 10, "cohesive_energy_eV_per_atom": 5.52, "band_gap_eV": 0.0, "states_at_fermi_level_per_eV_per_atom": 0.91, "unenhanced_sommerfeld_coefficient_mJ_per_K2_per_mol_of_atoms": 2.15, "density_g_per_cm3": 7.35, "volume_Å3_per_atom": 21.75, "magnetic_order": "none", "formation_energy_with_spin_orbit_eV_per_atom": -0.843, "band_gap_with_spin_orbit_eV": 0.0, "states_at_fermi_level_with_spin_orbit_per_eV_per_atom": 0.92, "dimensions_of_bonding": 3, "is_polar": true, "nearest_neighbours_Å": {"Zr–As": 2.69, "Zr–Sb": 2.92}, "neighbours": {"Zr1": "2 As at 2.69 Å, 2 Sb at 2.92 Å and 8 Zr (4 at 3.27 and 4 at 3.29 Å)", "Zr2": "4 Sb at 3.06 Å, 1 As at 3.12 Å and 6 Zr (4 at 3.27 and 2 at 3.29 Å)", "Zr3": "2 As at 2.72 Å, 2 Sb at 2.92 and 2.93 Å and 8 Zr at 3.18 to 3.37 Å", "Zr4": "1 As at 2.97 Å, 4 Sb (2 at 3.03 and 2 at 3.04 Å) and 6 Zr (2 at 3.27, 2 at 3.30 and 2 at 3.37 Å)", "Sb": "9 Zr at 2.92 to 3.06 Å", "As": "9 Zr at 2.69 to 3.12 Å [AsZr₉ tricapped trigonal prism]"}, "shortest_distances_of_other_pairs_Å": {"Sb–Sb": 3.9}, "lowest_mixture_of_other_formulas": [{"formula": "Zr2Sb", "space_group": "I4/mmm", "share_of_atoms": 0.556, "formation_energy_eV_per_atom": -0.745, "structure_is_from": "the Materials Project"}, {"formula": "Zr5SbAs2", "space_group": "I4/mcm", "share_of_atoms": 0.296, "formation_energy_eV_per_atom": -1.062, "structure_is_by_analogy": true}, {"formula": "Zr3As", "space_group": "P4_2/n", "share_of_atoms": 0.148, "formation_energy_eV_per_atom": -0.834, "structure_is_from": "the Materials Project"}], "energy_above_that_mixture_meV_per_atom": 10}, "notes_on_the_results": {"notes": ["The formation energy is relative to ω-Zr (lower in r²SCAN than its usual form), rhombohedral Sb and black As (not its usual form).", "Another structure of this formula, one from Alexandria in space group P-62m, is level with the crystal, and has nearly the same volume.", "No lower state came from starting with parallel or opposed spins. The first, coarse run had moments, which died in the relaxation."]}, "run_times": {"relaxation_and_ground_state": ["The learned potential PET-MAD, first guess at the structure, which DFT may not use (9 atoms): 13 s on 4 vCPUs (AMD EPYC).", "r²SCAN single point, 9 runs (9 atoms): from 16 s (168 k-points, light settings) to 37 s (168 k-points, spin-polarised, light settings) on 4 vCPUs (AMD EPYC), summing to 3.9 min.", "r²SCAN single point, 3 runs (spin-polarised, light settings): from 13 s (9 atoms, 168 k-points) to 29 s (18 atoms, 96 k-points) on 16 vCPUs (AMD EPYC), summing to 60 s.", "r²SCAN relaxation, 3 runs (9 atoms): from 27 s (480 k-points, 5 steps) to 35 s (180 k-points, spin-polarised, 9 steps) on 16 vCPUs (AMD EPYC), summing to 90 s.", "r²SCAN single point with band energies (9 atoms, 210 k-points, bands at 205 k-points): 17 s on 16 vCPUs (AMD EPYC).", "r²SCAN single point with density of states (9 atoms, 128 k-points, 1,024-point k-mesh for the density of states): 14 s on 16 vCPUs (AMD EPYC).", "r²SCAN+SOC single point with density of states (9 atoms, 128 k-points, 1,024-point k-mesh for the density of states): 45 s on 16 vCPUs (AMD EPYC).", "Together these used 77 vCPU-minutes."]}}